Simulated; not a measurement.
{"formula": "La2RhPd3Ge4", "space_group": "P-4m2", "property": "electric field gradients and quadrupole couplings", "method": {"name": "r²SCAN", "program": "our DFT code", "known_error": "In our tests on 74 crystals, 83 quadrupole couplings of various elements lay typically 10% from the measured ones, and within 25% four times in five, though small ones can be far off."}, "notes": ["The gradients are for atoms at rest. Vzz is the tensor's principal value of largest size. A coupling is the size of eQVzz/h, for the isotope's tabulated quadrupole moment Q (Stone, IAEA, INDC(NDS)-0833, 2021). A site's number counts its element's sites in the structure's order."], "caution": "Some of these results are doubtful; see the notes after them.", "structure": {"cell": {"a": 4.344, "c": 10.201}, "sites": [["La", "2g", 0, 0.5, 0.2538], ["Rh", "1a", 0, 0, 0], ["Pd", "1b", 0.5, 0.5, 0], ["Pd", "2g", 0, 0.5, 0.6284], ["Ge", "1c", 0.5, 0.5, 0.5], ["Ge", "1d", 0, 0, 0.5], ["Ge", "2g", 0, 0.5, 0.875]], "relaxed_in": "r²SCAN", "starting_structure": "a calculated one from the Alexandria database"}, "values": {"sites": {"La": {"Vzz_1e21_V_per_m2": 2.59, "asymmetry": 0.65, "Vzz_axis": "along c", "isotope": "139La", "quadrupole_coupling_size_MHz": 12.9, "highest_NQR_line_MHz": 2.64}, "Rh": {"Vzz_1e21_V_per_m2": -2.63, "asymmetry": 0.0}, "Pd1": {"Vzz_1e21_V_per_m2": 3.8, "asymmetry": 0.0, "isotope": "105Pd", "quadrupole_coupling_size_MHz": 60.6, "highest_NQR_line_MHz": 18.2}, "Pd2": {"Vzz_1e21_V_per_m2": 0.31, "asymmetry": 0.52, "isotope": "105Pd", "quadrupole_coupling_size_MHz": 4.96, "highest_NQR_line_MHz": 1.42}, "Ge1": {"Vzz_1e21_V_per_m2": -10.5, "asymmetry": 0.0, "isotope": "73Ge", "quadrupole_coupling_size_MHz": 49.7, "highest_NQR_line_MHz": 8.29}, "Ge2": {"Vzz_1e21_V_per_m2": -10.6, "asymmetry": 0.0, "isotope": "73Ge", "quadrupole_coupling_size_MHz": 50.0, "highest_NQR_line_MHz": 8.33}, "Ge3": {"Vzz_1e21_V_per_m2": 2.31, "asymmetry": 0.23, "isotope": "73Ge", "quadrupole_coupling_size_MHz": 11.0, "highest_NQR_line_MHz": 1.82}}}, "ground_state": {"method": "r²SCAN", "program": "our DFT code", "energy_above_hull_meV_per_atom": 21, "magnetic_order": "none"}, "notes_on_the_results": {"notes": ["The gradient at Pd1 and Pd2 is what is left of large parts that cancel. In our repeats of gradients over 0.3 × 10²¹ V/m² that passed our other checks, our DFT code's and VASP's sizes differed by over a quarter at 3 of 36 sites of Pd and 12 of 55 of Pt.", "At Rh, Pd1, Pd2, Ge1, Ge2 and Ge3, a coarser mesh of k-points may change the gradient by up to a quarter, or by 0.04 × 10²¹ V/m² where it is small."]}, "run_times": {"this_property": ["Our DFT code, r²SCAN single point with electric field gradients (10 atoms, 2,048 k-points): 35 s on 16 vCPUs (AMD EPYC).", "Our DFT code, r²SCAN single point with electric field gradients (10 atoms, 968 k-points): 65 s on 4 vCPUs (AMD EPYC).", "Together these used 14 vCPU-minutes."]}}